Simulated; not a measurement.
{"formula": "K3GaSe3", "space_group": "P2_1/c", "property": "spin–orbit splittings at the band edges", "method": {"name": "r²SCAN with spin–orbit coupling", "program": "dft", "known_error": "In our tests on 11 semiconductors with no atom heavier than tellurium, r²SCAN's split-off energies were typically 5% under the measured ones (in Carrier and Wei, arXiv:cond-mat/0403409), while its gaps are usually too narrow, and its spin splittings have had only one test against measurement (Sakano et al., arXiv:1205.3005)."}, "notes": ["The bands, and so the gap, were made self-consistent with spin–orbit coupling, with no atom moved.", "The crystal has an inversion, which with time reversal keeps every level twofold, so no band's spins are split.", "Coordinates of k are in the reciprocal axes of the conventional cell.", "The remaining notes are on the crystal's structure and ground state.", "The gap in r²SCAN+rVV10 is typically 20 to 30% too narrow, by our tests."], "structure": {"cell": {"a": 8.006, "b": 12.775, "c": 10.437, "beta": 127.3}, "sites": [["K", "4e", 0.1295, 0.1189, 0.4754], ["K", "4e", 0.1609, 0.0938, 0.8941], ["K", "4e", 0.368, 0.6874, 0.5812], ["Ga", "4e", 0.4348, 0.063, 0.3347], ["Se", "4e", 0.1479, 0.1828, 0.1867], ["Se", "4e", 0.34, 0.6099, 0.874], ["Se", "4e", 0.3699, 0.5535, 0.2675]], "relaxed_in": "r²SCAN+rVV10", "starting_structure": "a calculated one from the Materials Project"}, "values": {"r²SCAN_gap_without_the_coupling_eV": 2.82, "r²SCAN_gap_with_the_coupling_eV": 2.8, "valence_top_at": "near k = (0.42, 0, −0.67)", "conduction_bottom_at": "Γ", "valence_spin_splitting_meV": 0, "valence_spin_splitting_coefficient_α_eV_Å": 0, "conduction_spin_splitting_meV": 0, "conduction_spin_splitting_coefficient_α_eV_Å": 0}, "ground_state": {"method": "r²SCAN+rVV10", "program": "dft", "energy_above_hull_meV_per_atom": 0, "magnetic_order": "none"}, "notes_on_the_results": {"notes": ["Without the coupling, neither edge is a threefold level that lies clear of the other bands, so no split-off energy is given."]}, "run_times": {"this_property": ["r²SCAN single point (28 atoms, 12 k-points): 23 s on 4 vCPUs (AMD EPYC).", "r²SCAN single point (28 atoms, 48 k-points): 21 s on 16 vCPUs (AMD EPYC).", "r²SCAN single point with band energies, 2 runs (28 atoms, 12 k-points): 16 s (bands at 15 k-points) and 42 s (bands at 49 k-points) on 16 vCPUs (AMD EPYC).", "r²SCAN+SOC single point with band energies (28 atoms, 12 k-points, with a search for the band edges over many further k-points): 41 s on 16 vCPUs (AMD EPYC).", "Together these used 34 vCPU-minutes."]}}